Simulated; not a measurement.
{"formula": "Sr3CoScO6", "space_group": "R-3c", "property": "refractive index and optical absorption", "method": {"name": "r²SCAN+U by independent particles, moved to HSE06's gap, without excitons, local fields, phonons or spin–orbit coupling", "program": "dft"}, "notes": ["The onsets share the error of HSE06's gap. In our tests on eight compounds of Cr, Fe, Co or Ni without moments, HSE06's gap was always wider than the measured one, by 0.5 to 2.3 eV, about as much as it lay above plain r²SCAN's.", "The remaining notes are on the crystal's structure and ground state.", "In a compound of low-spin Fe, Co or Ni without moments, the gap in r²SCAN+U can be too wide as well as too narrow."], "caution": "Some of these results are doubtful; see the notes after them.", "structure": {"cell": {"a": 9.62, "c": 10.743}, "sites": [["Sr", "18e", 0.3685, 0, 0.25], ["Co", "6b", 0, 0, 0], ["Sc", "6a", 0, 0, 0.25], ["O", "36f", 0.02, 0.1687, 0.3869]], "relaxed_in": "r²SCAN+U (U = 2.3 eV on Co)", "starting_structure": "a guess, made by putting other elements into another crystal's structure, and relaxing or resizing it with learned potentials"}, "values": {"refractive_index_at_long_wavelengths": 1.99, "electronic_permittivity": 3.96, "refractive_index_at_589_nm": 2.04, "refractive_index_at_589_nm_by_polarisation": {"across c": 1.99, "along c": 2.12}, "birefringence_at_long_wavelengths": 0.11, "birefringence_at_589_nm": 0.124, "abbe_number": 31, "onset_of_direct_absorption_at_1_per_μm_eV": 4.77, "onset_above_band_gap_eV": 0.18, "onset_of_direct_absorption_at_10_per_μm_eV": 4.96, "direct_absorption_at_589_nm_per_μm": 0, "efficiency_of_an_ideal_solar_cell_0.5_μm_thick_by_direct_absorption_percent": 0.0}, "ground_state": {"method": "r²SCAN+U", "program": "dft", "energy_above_hull_meV_per_atom": 0, "magnetic_order": "none"}, "notes_on_the_results": {"notes": ["The shift to HSE06's gap, of 1.38 eV, is probably set by d or f levels. It would then be false for the other transitions, and this spectrum far from the real one.", "Every transition is moved up by 1.38 eV, which makes the least direct gap 4.62 eV, as in HSE06. The band gap in HSE06 is 4.60 eV, and without phonons nothing is absorbed between the two.", "The transition across r²SCAN+U's least direct gap, at Γ, is forbidden or nearly so: its Kane energy 2|p|²/m is under 0.01 eV. The first transition at that point whose mean Kane energy is 1 eV or more lies 0.63 eV higher.", "Some polarisation reaches 1 per μm at 4.75 eV, and at 4.83 eV all of them do, a spread of 0.08 eV. By axis, it is first reached at 4.75 eV across c and 4.83 eV along c.", "Up to 12 eV, the mean ε₂, smoothed by 0.1 eV, has peaks of 3.8 at 5.7 eV, 5.0 at 7.7 eV and 5.6 at 10.3 eV.", "If this gap lies between the filled and the empty d levels of Co, HSE06 may overstate it, since in pyrite it sets such levels over 1 eV farther apart than GW does (Zhang and Jiang, 2021, Front. Chem. 9, 747972). The onsets would then be too high, and the index too low."], "on_the_method": {"known_error": "In our test on pyrite, in which so large a shift was set by d levels, this method put the edge of absorption over 1 eV too high."}}, "run_times": {"this_property": ["HSE06 single point with band energies (22 atoms, 3×3×3 k-mesh, bands at 4 k-points): 36 s on 16 vCPUs (AMD EPYC).", "r²SCAN+U single point with independent-particle optics (22 atoms, 128 k-points, 208 bands, k·p interpolation between the k-points): 1.7 min on 4 vCPUs (AMD EPYC).", "r²SCAN+U single point with independent-particle optics (22 atoms, 128 k-points, 1 k-point for the optics, 84 empty bands): 41 s on 4 vCPUs (AMD EPYC).", "Together these used 19 vCPU-minutes."]}}